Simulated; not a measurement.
{"subject": "A step of wet etching: the Si–N bond of Si(NH₂)₂(OH)–N(SiH₃)₂, attacked in water by water, with 3 further water molecules", "context": "The cluster is a free molecule that stands for one site of silicon nitride, with no lattice to hold it. The etchant is met in rinses and every aqueous bath. Clusters and etchants are crossed systematically, so this needn't be a workable etch, and one step's rate isn't a film's etch rate.", "cluster_smiles": "N[Si:1](N)(O)[N:2]([SiH3])[SiH3]", "etchant_smiles": "[OH2:3]", "numbered_atoms": "1 is the centre, 2 leaves it, and 3 or an atom like it attacks. Protons on N, O, S and halogens are free to move, so the names are of the starting forms.", "total_charge": 0, "method": {"search": "A learned potential (OrbMol-v2), with a correction for the solvent that we fitted to DFT, searched at random for the complexes, intermediates and saddles, with protons passing directly or by way of the other molecules. It kept only paths on which the named etchant breaks the named bond, though a water may bind the centre too, and which leave the cluster's other bonds whole. So an attack by another of the molecules, on another bond or on a capping group may be faster. Most of that search ran on a quicker network that we taught to copy the potential, which then refined the lowest. All structures are closed shells, so no path by way of radicals, or of the solid's own electrons and holes, was searched.", "structures_and_vibrations": "B3LYP-D4 in PySCF, in a C-PCM continuum of water with SMD's radii (but at least 2 Å for metals), then converged the lowest candidates, followed each saddle downhill to both its ends by relaxations in short steps, and gave the vibrations, by differences of its forces. Its basis is def2-SVP on H to F, and def2-TZVP on heavier atoms without the main groups' f functions, with diffuse functions on N, chalcogens and halogens. Every structure, vibration and energy here is from DFT or beyond. ", "energies": "Final energies are single points by PySCF, in the def2-TZVPD basis with density fitting, in SMD's continuum of water at 25 °C, with SMD18's radii for Br and I and at least 2 Å for each metal. Elements past Kr have def2's scalar-relativistic core potentials, and there is no other relativity, no spin–orbit coupling and no counterpoise correction. The second continuum is C-PCM, with 1.2 times the van der Waals radii (1.32 Å for H, and at least 2.4 Å for metals) and no surface tensions. The values in a vacuum are on the same structures. There most ions with two or more negative charges don't bind their last electrons, which only the basis holds in. CCSD(T) is a composite estimate of its basis limit in a vacuum, with ωB97M-V's solvation energy added: Hartree–Fock in quadruple zeta, MP2's correlation extrapolated from triple and quadruple zeta (both by PySCF), and Psi4's DLPNO-CCSD(T) less its local MP2 in triple zeta, with its normal cut-offs, but for a tight one on pairs and looser ones on triples. The bases are jun-cc-pV(n+d)Z for H, B to F and Al to Cl, cc-pwCVnZ for the d block, and aug-cc-pwCVnZ less its highest diffuse shell for the heavier p block, with core potentials from Cu on. The d block's outer cores and the heavier p block's d shells are correlated, and other cores are frozen. On 14 small reactions of ours, the local approximation was 0.014 eV (0.6% of their mean size) from canonical CCSD(T) on average, and at most 0.04 eV (3%), and bound every complex a little too weakly.", "charges_and_bond_orders": "Charges, Wiberg's bond orders (both in intrinsic atomic orbitals) and frontier levels are ωB97M-V's in SMD. Atoms are numbered by their lines in that point's own structure, and angles are in degrees.", "free_energies": "A free energy adds to each method's energy the zero-point and thermal terms of a rigid rotor and harmonic oscillator, with Grimme's free-rotor entropy for soft modes, at 1 mol/L. Each state is the lowest arrangement that was found for it, with no symmetry number or entropy of conformers, so values are for one bond. Changes of conformer and of hydrogen bonds, the moves of protons away from an intermediate's centre or within the reactants' and products' complexes, and a metal's uptake of water are all taken to be fast.", "barriers_and_rates": "The barrier is the largest rise in free energy along the path, from the separate reactants, their complex, or any intermediate that is reached before that rise's top. B3LYP-D4, with estimated thermal terms, judges which minima off the path are so reached. But where such a minimum seemed deep enough to raise the barrier, and its way in lay within about 30 kJ/mol of that top, ωB97M-V at 25 °C settles it for all methods. Every method's barrier is along the path that is lowest by ωB97M-V, which needn't be its own lowest. Rates are Eyring's, with no tunnelling or recrossing. The continuum is that of pure water at 25 °C at every temperature, which is a rough stand-in for a hot or concentrated bath, and its own entropy is counted in the energy. Bringing molecules together costs a gas's entropy here, so a barrier from the separate reactants probably grows too fast with temperature, by roughly 15 kJ/mol in 100 K, and these rates give no reliable activation energy."}, "known_errors": "These calculations missed their check against measurements, in every method. On 31 measured rates of molecules in water, ωB97M-V's barriers are 13 kJ/mol (17%) off on average, which is over a hundredfold in rate. It orders 49 of 53 clearly different pairs of molecules' rates rightly, but its differences are about as far off as the measured ones are large. Against 19 etch rates of Si, Ge and their compounds, each taken as one site's barrier, it's 27 kJ/mol (30%) off, and orders only 16 of 21 clear pairs rightly, so it doesn't predict selectivities. Its 22 activation energies are 30 kJ/mol (51%) too low on average. No molecule tested an oxidation, fluoride's attack on Si, or any bond of Si or Ge but Si–O, and nothing tested HfO₂, ZrO₂, a low-k film or any III–V compound but AlN. For Si–N bonds, ωB97M-V's barriers are 38 kJ/mol (40%) too low on average against six etch rates of silicon nitride, and they wrongly make it faster than silica in dilute HF. In our own tests, three new searches in place of the one, with an earlier and less thorough way of following them up, moved 102 barriers by 4 kJ/mol (6%) on average, 13 of them by over 10, and by at most 26. Converging and vibrating the structures again in a triple-zeta basis on every atom moved 21 smaller cases' barriers by 1.2 kJ/mol (1.4%) on average, and by at most 4. The forces leave out the grid's response. Adding it, on a finer grid, moved 34 structures' free energies by 0.3 kJ/mol on average (0.4% of a typical barrier), and by at most 3.", "separate_reactants": {"about": "The zero of every level is the cluster alone at 1 mol/L, and the etchant together with its waters at 13.8 mol/L, which is pure water's 55.3 shared among such clusters, each in the continuum.", "cluster": {"centre": "Si2", "centre's_charge": 1.79, "centre's_neighbours": [{"atoms": "Si2–N5", "group": "N(Si)(Si), which leaves", "length_ang": 1.739, "bond_order": 0.7, "charge": -1.34, "hydrogen_bonds_accepted": 0}, {"atoms": "Si2–N1", "group": "NH₂", "length_ang": 1.707, "bond_order": 0.82, "charge": -1.05, "hydrogen_bonds_accepted": 0, "angle_from_the_leaving_atom": 119}, {"atoms": "Si2–N3", "group": "NH₂", "length_ang": 1.704, "bond_order": 0.83, "charge": -1.05, "hydrogen_bonds_accepted": 0, "angle_from_the_leaving_atom": 107}, {"atoms": "Si2–O4", "group": "OH", "length_ang": 1.661, "bond_order": 0.71, "charge": -0.91, "hydrogen_bonds_accepted": 0, "angle_from_the_leaving_atom": 101}], "highest_filled_eV": -9.498, "lowest_empty_eV": 0.801}, "etchant_with_its_waters": {"molecules": "4 H₂O", "highest_filled_eV": -11.552}}, "mechanism": "associative: the centre takes a new group, and the bond breaks afterwards", "lowest_path_found": [{"point": "the reactants' complex", "molecules": "Si₃H₁₁N₃O + 4 H₂O", "free_energy_at_25_C_kJ_per_mol": {"ωB97M-V": 14.1, "PBE0-D3(BJ)": 4.2, "r²SCAN-D4": 3.8, "LC-ωPBE-D3(BJ)": 13.6, "CCSD(T)": 16.2, "ωB97M-V in C-PCM": 15.5}, "energy_without_thermal_terms_by_ωB97M-V_kJ_per_mol": -41.9, "centre": "Si2", "centre's_charge": 1.8, "centre's_neighbours": [{"atoms": "Si2–N5", "group": "N(Si)(Si), which leaves", "length_ang": 1.735, "bond_order": 0.73, "charge": -1.34, "hydrogen_bonds_accepted": 0}, {"atoms": "Si2–N1", "group": "NH₂", "length_ang": 1.728, "bond_order": 0.77, "charge": -1.02, "hydrogen_bonds_accepted": 1, "angle_from_the_leaving_atom": 115}, {"atoms": "Si2–N3", "group": "NH₂", "length_ang": 1.735, "bond_order": 0.76, "charge": -1.01, "hydrogen_bonds_accepted": 1, "angle_from_the_leaving_atom": 113}, {"atoms": "Si2–O4", "group": "OH", "length_ang": 1.637, "bond_order": 0.78, "charge": -0.92, "hydrogen_bonds_accepted": 0, "angle_from_the_leaving_atom": 102}], "imaginary_modes_counted_as_real_per_cm": ["14i"]}, {"point": "saddle 1", "what": "Between the two ends of its descents, Si2–O11 forms, H16 moves from O10 to O4 and H29 moves from O11 to O10.", "unstable_mode_per_cm": "830i", "that_mode_mostly_changes": ["O4–H16", "O10–H16"], "free_energy_at_25_C_kJ_per_mol": {"ωB97M-V": 60.3, "PBE0-D3(BJ)": 54.3, "r²SCAN-D4": 44.7, "LC-ωPBE-D3(BJ)": 55.9, "CCSD(T)": 71.2, "ωB97M-V in C-PCM": 65.9}, "energy_without_thermal_terms_by_ωB97M-V_kJ_per_mol": 5.5, "centre": "Si2", "centre's_charge": 1.74, "centre's_neighbours": [{"atoms": "Si2–N5", "group": "N(Si)(Si), which leaves", "length_ang": 1.756, "bond_order": 0.65, "charge": -1.35, "hydrogen_bonds_accepted": 0}, {"atoms": "Si2–N1", "group": "NH₃", "length_ang": 1.967, "bond_order": 0.43, "charge": -0.76, "hydrogen_bonds_accepted": 0, "angle_from_the_leaving_atom": 94}, {"atoms": "Si2–N3", "group": "NH₂", "length_ang": 1.708, "bond_order": 0.83, "charge": -1.03, "hydrogen_bonds_accepted": 0, "angle_from_the_leaving_atom": 115}, {"atoms": "Si2–O4", "group": "O", "length_ang": 1.611, "bond_order": 0.89, "charge": -1.04, "hydrogen_bonds_accepted": 1, "angle_from_the_leaving_atom": 115}, {"atoms": "Si2–O11", "group": "OH₂", "length_ang": 2.09, "bond_order": 0.3, "charge": -0.73, "hydrogen_bonds_accepted": 0, "angle_from_the_leaving_atom": 90}], "other_changing_bonds": [{"atoms": "O4–H16", "length_ang": 1.22, "bond_order": 0.41}, {"atoms": "O10–H16", "length_ang": 1.2, "bond_order": 0.44}, {"atoms": "O10–H29", "length_ang": 1.697, "bond_order": 0.12}]}, {"point": "intermediate 1", "what": "an adduct", "molecules": "Si₃H₁₃N₃O₂ + 3 H₂O", "free_energy_at_25_C_kJ_per_mol": {"ωB97M-V": 6.5, "PBE0-D3(BJ)": 4.0, "r²SCAN-D4": -1.8, "LC-ωPBE-D3(BJ)": 4.5, "CCSD(T)": 10.7, "ωB97M-V in C-PCM": 11.0}, "energy_without_thermal_terms_by_ωB97M-V_kJ_per_mol": -61.2, "centre": "Si2", "centre's_charge": 1.75, "centre's_neighbours": [{"atoms": "Si2–N5", "group": "N(Si)(Si), which leaves", "length_ang": 1.773, "bond_order": 0.66, "charge": -1.33, "hydrogen_bonds_accepted": 0}, {"atoms": "Si2–N1", "group": "NH₃", "length_ang": 2.072, "bond_order": 0.36, "charge": -0.76, "hydrogen_bonds_accepted": 0, "angle_from_the_leaving_atom": 88}, {"atoms": "Si2–N3", "group": "NH₂", "length_ang": 1.743, "bond_order": 0.77, "charge": -0.99, "hydrogen_bonds_accepted": 1, "angle_from_the_leaving_atom": 123}, {"atoms": "Si2–O4", "group": "OH", "length_ang": 1.669, "bond_order": 0.73, "charge": -0.92, "hydrogen_bonds_accepted": 0, "angle_from_the_leaving_atom": 112}, {"atoms": "Si2–O11", "group": "OH", "length_ang": 1.755, "bond_order": 0.58, "charge": -0.89, "hydrogen_bonds_accepted": 1, "angle_from_the_leaving_atom": 97}]}, {"point": "saddle 2", "what": "Between the two ends of its descents, Si2–N5 breaks, H16 moves from O4 to O11 and H30 moves from O11 to N5.", "unstable_mode_per_cm": "547i", "that_mode_mostly_changes": ["O11–H30", "N5–H30"], "free_energy_at_25_C_kJ_per_mol": {"ωB97M-V": 58.8, "PBE0-D3(BJ)": 52.9, "r²SCAN-D4": 41.8, "LC-ωPBE-D3(BJ)": 54.2, "CCSD(T)": 67.4, "ωB97M-V in C-PCM": 59.9}, "energy_without_thermal_terms_by_ωB97M-V_kJ_per_mol": 1.7, "centre": "Si2", "centre's_charge": 1.77, "centre's_neighbours": [{"atoms": "Si2–N5", "group": "NH(Si)(Si), which leaves", "length_ang": 2.017, "bond_order": 0.42, "charge": -1.18, "hydrogen_bonds_accepted": 0}, {"atoms": "Si2–N1", "group": "NH₂", "length_ang": 1.708, "bond_order": 0.85, "charge": -1.02, "hydrogen_bonds_accepted": 0, "angle_from_the_leaving_atom": 92}, {"atoms": "Si2–N3", "group": "NH₃", "length_ang": 1.971, "bond_order": 0.43, "charge": -0.77, "hydrogen_bonds_accepted": 0, "angle_from_the_leaving_atom": 177}, {"atoms": "Si2–O4", "group": "OH", "length_ang": 1.665, "bond_order": 0.72, "charge": -0.94, "hydrogen_bonds_accepted": 0, "angle_from_the_leaving_atom": 91}, {"atoms": "Si2–O9", "group": "OH", "length_ang": 1.67, "bond_order": 0.68, "charge": -0.93, "hydrogen_bonds_accepted": 0, "angle_from_the_leaving_atom": 90}], "other_changing_bonds": [{"atoms": "N5–H30", "length_ang": 1.184, "bond_order": 0.54}, {"atoms": "O11–H30", "length_ang": 1.365, "bond_order": 0.3}]}, {"point": "the products' complex", "molecules": "SiH₈N₂O₃ + Si₂H₇N + 2 H₂O", "free_energy_at_25_C_kJ_per_mol": {"ωB97M-V": -38.7, "PBE0-D3(BJ)": -40.3, "r²SCAN-D4": -52.9, "LC-ωPBE-D3(BJ)": -42.0, "CCSD(T)": -36.0, "ωB97M-V in C-PCM": -24.5}, "energy_without_thermal_terms_by_ωB97M-V_kJ_per_mol": -98.6, "centre": "Si2", "centre's_charge": 1.81, "centre's_neighbours": [{"atoms": "Si2–N5", "group": "NH(Si)(Si), which leaves", "length_ang": 3.684, "bond_order": 0, "charge": -1.2, "hydrogen_bonds_accepted": 0}, {"atoms": "Si2–N1", "group": "NH₃", "length_ang": 1.988, "bond_order": 0.42, "charge": -0.76, "hydrogen_bonds_accepted": 0}, {"atoms": "Si2–N3", "group": "NH₃", "length_ang": 1.994, "bond_order": 0.41, "charge": -0.75, "hydrogen_bonds_accepted": 0}, {"atoms": "Si2–O4", "group": "OH", "length_ang": 1.677, "bond_order": 0.7, "charge": -0.92, "hydrogen_bonds_accepted": 0}, {"atoms": "Si2–O9", "group": "OH", "length_ang": 1.677, "bond_order": 0.69, "charge": -0.92, "hydrogen_bonds_accepted": 0}, {"atoms": "Si2–O11", "group": "O", "length_ang": 1.599, "bond_order": 0.9, "charge": -1.07, "hydrogen_bonds_accepted": 3}]}], "another_path": {"mechanism": "associative: the centre takes a new group, and the bond breaks afterwards", "points": ["the reactants' complex", "saddle 1", "intermediate 1", {"point": "saddle 3", "what": "Between the two ends of its descents, H30 moves from O11 to N5.", "unstable_mode_per_cm": "479i", "that_mode_mostly_changes": ["O11–H30", "N5–H30"], "free_energy_at_25_C_kJ_per_mol": {"ωB97M-V": 56.9, "PBE0-D3(BJ)": 49.2, "r²SCAN-D4": 39.7, "LC-ωPBE-D3(BJ)": 49.4, "CCSD(T)": 64.0, "ωB97M-V in C-PCM": 61.9}, "energy_without_thermal_terms_by_ωB97M-V_kJ_per_mol": 4.0, "note": "By ωB97M-V, with the thermal terms, it lies under a neighbouring minimum, and so is no barrier from that side.", "centre": "Si2", "centre's_charge": 1.77, "centre's_neighbours": [{"atoms": "Si2–N5", "group": "NH(Si)(Si), which leaves", "length_ang": 2.002, "bond_order": 0.43, "charge": -1.18, "hydrogen_bonds_accepted": 0}, {"atoms": "Si2–N1", "group": "NH₂", "length_ang": 1.709, "bond_order": 0.85, "charge": -1.02, "hydrogen_bonds_accepted": 0, "angle_from_the_leaving_atom": 91}, {"atoms": "Si2–N3", "group": "NH₃", "length_ang": 1.986, "bond_order": 0.42, "charge": -0.76, "hydrogen_bonds_accepted": 0, "angle_from_the_leaving_atom": 177}, {"atoms": "Si2–O4", "group": "OH", "length_ang": 1.671, "bond_order": 0.7, "charge": -0.91, "hydrogen_bonds_accepted": 1, "angle_from_the_leaving_atom": 91}, {"atoms": "Si2–O9", "group": "OH", "length_ang": 1.662, "bond_order": 0.7, "charge": -0.94, "hydrogen_bonds_accepted": 0, "angle_from_the_leaving_atom": 92}], "other_changing_bonds": [{"atoms": "N5–H30", "length_ang": 1.178, "bond_order": 0.55}, {"atoms": "O11–H30", "length_ang": 1.374, "bond_order": 0.3}], "other_imaginary_modes_counted_as_real_per_cm": ["36i"]}, {"point": "intermediate 2", "what": "an adduct", "molecules": "Si₃H₁₄N₃O₂⁺ + OH⁻ + 2 H₂O", "free_energy_at_25_C_kJ_per_mol": {"ωB97M-V": 59.4, "PBE0-D3(BJ)": 56.7, "r²SCAN-D4": 46.4, "LC-ωPBE-D3(BJ)": 55.4, "CCSD(T)": 70.2, "ωB97M-V in C-PCM": 63.5}, "energy_without_thermal_terms_by_ωB97M-V_kJ_per_mol": -2.8, "centre": "Si2", "centre's_charge": 1.77, "centre's_neighbours": [{"atoms": "Si2–N5", "group": "NH(Si)(Si), which leaves", "length_ang": 2.051, "bond_order": 0.38, "charge": -1.11, "hydrogen_bonds_accepted": 0}, {"atoms": "Si2–N1", "group": "NH₂", "length_ang": 1.71, "bond_order": 0.83, "charge": -1.04, "hydrogen_bonds_accepted": 0, "angle_from_the_leaving_atom": 90}, {"atoms": "Si2–N3", "group": "NH₃", "length_ang": 1.96, "bond_order": 0.45, "charge": -0.77, "hydrogen_bonds_accepted": 0, "angle_from_the_leaving_atom": 179}, {"atoms": "Si2–O4", "group": "OH", "length_ang": 1.668, "bond_order": 0.71, "charge": -0.9, "hydrogen_bonds_accepted": 0, "angle_from_the_leaving_atom": 86}, {"atoms": "Si2–O9", "group": "OH", "length_ang": 1.646, "bond_order": 0.73, "charge": -0.97, "hydrogen_bonds_accepted": 0, "angle_from_the_leaving_atom": 89}]}, {"point": "saddle 4", "what": "Between the two ends of its descents, Si2–N5 breaks and H26 moves from O9 to O10.", "unstable_mode_per_cm": "185i", "that_mode_mostly_changes": ["Si2–N5"], "free_energy_at_25_C_kJ_per_mol": {"ωB97M-V": 57.1, "PBE0-D3(BJ)": 54.9, "r²SCAN-D4": 43.0, "LC-ωPBE-D3(BJ)": 55.7, "CCSD(T)": 69.8, "ωB97M-V in C-PCM": 61.0}, "energy_without_thermal_terms_by_ωB97M-V_kJ_per_mol": 5.2, "note": "By ωB97M-V, with the thermal terms, it lies under a neighbouring minimum, and so is no barrier from that side.", "centre": "Si2", "centre's_charge": 1.8, "centre's_neighbours": [{"atoms": "Si2–N5", "group": "NH(Si)(Si), which leaves", "length_ang": 2.39, "bond_order": 0.21, "charge": -1.14, "hydrogen_bonds_accepted": 0}, {"atoms": "Si2–N1", "group": "NH₂", "length_ang": 1.7, "bond_order": 0.84, "charge": -1.04, "hydrogen_bonds_accepted": 0, "angle_from_the_leaving_atom": 85}, {"atoms": "Si2–N3", "group": "NH₃", "length_ang": 1.907, "bond_order": 0.49, "charge": -0.78, "hydrogen_bonds_accepted": 0, "angle_from_the_leaving_atom": 178}, {"atoms": "Si2–O4", "group": "OH", "length_ang": 1.654, "bond_order": 0.73, "charge": -0.9, "hydrogen_bonds_accepted": 0, "angle_from_the_leaving_atom": 83}, {"atoms": "Si2–O9", "group": "OH", "length_ang": 1.618, "bond_order": 0.8, "charge": -0.97, "hydrogen_bonds_accepted": 0, "angle_from_the_leaving_atom": 84}], "other_changing_bonds": [{"atoms": "O9–H26", "length_ang": 1.084, "bond_order": 0.56}, {"atoms": "O10–H26", "length_ang": 1.39, "bond_order": 0.29}]}, "the products' complex"]}, "other_minima": [{"point": "intermediate 3", "what": "an adduct", "molecules": "Si₃H₁₃N₃O₂ + 3 H₂O", "free_energy_at_25_C_kJ_per_mol": {"ωB97M-V": -15.4, "PBE0-D3(BJ)": -20.2, "r²SCAN-D4": -25.8, "LC-ωPBE-D3(BJ)": -23.9, "CCSD(T)": -13.6, "ωB97M-V in C-PCM": 2.7}, "energy_without_thermal_terms_by_ωB97M-V_kJ_per_mol": -72.0, "centre": "Si2", "centre's_charge": 1.77, "centre's_neighbours": [{"atoms": "Si2–N5", "group": "N(Si)(Si), which leaves", "length_ang": 1.764, "bond_order": 0.65, "charge": -1.34, "hydrogen_bonds_accepted": 0}, {"atoms": "Si2–N1", "group": "NH₃", "length_ang": 2.03, "bond_order": 0.4, "charge": -0.76, "hydrogen_bonds_accepted": 0, "angle_from_the_leaving_atom": 91}, {"atoms": "Si2–N3", "group": "NH₃", "length_ang": 1.995, "bond_order": 0.41, "charge": -0.75, "hydrogen_bonds_accepted": 0, "angle_from_the_leaving_atom": 92}, {"atoms": "Si2–O4", "group": "OH", "length_ang": 1.673, "bond_order": 0.72, "charge": -0.9, "hydrogen_bonds_accepted": 0, "angle_from_the_leaving_atom": 115}, {"atoms": "Si2–O9", "group": "O", "length_ang": 1.599, "bond_order": 0.91, "charge": -1.03, "hydrogen_bonds_accepted": 3, "angle_from_the_leaving_atom": 118}]}], "net_reaction": {"about": "That bond's reaction with the neutral reagent, between separate molecules in the continuum with no explicit water, each at 1 mol/L but for water, which is pure. Against eight measured equilibria, ωB97M-V's net reactions are 28 kJ/mol (109%) too favourable for the four in which HF replaces a borate's OH, and 6 (47%) off on average for the rest.", "smiles": "N[Si](N)(O)N([SiH3])[SiH3] + O >> N[Si](N)(O)O + [SiH3]N[SiH3]", "free_energy_at_25_C_kJ_per_mol": {"ωB97M-V": -39.5, "PBE0-D3(BJ)": -36.3, "r²SCAN-D4": -42.3, "LC-ωPBE-D3(BJ)": -33.7, "CCSD(T)": -39.2, "ωB97M-V in C-PCM": -41.5}, "energy_without_thermal_terms_by_ωB97M-V_kJ_per_mol": -18.7}, "other_saddles_or_held_points": {"about": "These are the structures' own B3LYP-D4 energies, with no thermal terms, above the reactants' complex. None is on the paths above.", "list": [{"between": ["intermediate 1", "an adduct"], "is_a_saddle": true, "energy_kJ_per_mol": 16.9, "changing_bonds_ang": ["N–H 1.34", "O–H 1.18"]}, {"between": ["intermediate 3", "intermediate 1"], "is_a_saddle": true, "energy_kJ_per_mol": 32.1, "changing_bonds_ang": ["N–H 1.29", "O–H 1.22"]}, {"between": ["an adduct", "an adduct"], "is_a_saddle": true, "energy_kJ_per_mol": 38.2, "changing_bonds_ang": ["Si–O 2.42", "O–H 1.49", "O–H 1.04"]}, {"between": ["an adduct", "an adduct"], "is_a_saddle": true, "energy_kJ_per_mol": 39.6, "changing_bonds_ang": ["N–H 1.19", "O–H 1.35"]}, {"between": ["the products' complex", "an adduct"], "is_a_saddle": true, "energy_kJ_per_mol": 43.9, "changing_bonds_ang": ["Si–N 2.32"]}, {"between": ["intermediate 3", "an adduct"], "is_a_saddle": true, "energy_kJ_per_mol": 45.2, "changing_bonds_ang": ["Si–O 2.59", "O–H 1.76"]}, {"between": ["the products' complex", "an adduct"], "is_a_saddle": true, "energy_kJ_per_mol": 49.8, "changing_bonds_ang": ["Si–N 2.44"]}, {"between": ["intermediate 2", "a side reaction's product"], "is_a_saddle": true, "energy_kJ_per_mol": 58.4, "changing_bonds_ang": ["Si–O 2.74", "O–H 1.17", "O–H 1.26"]}, {"between": ["intermediate 1", "an adduct"], "is_a_saddle": true, "energy_kJ_per_mol": 96.5, "changing_bonds_ang": ["N–H 1.47", "O–H 1.39", "O–H 1.11", "O–H 1.11", "O–H 1.08", "O–H 1.34"]}]}, "starts_in_the_search": 10201, "series": ["Si–N(SiH₃)₂, with NH₂ or OH on the centre, in which what changes is the number of OH groups on the centre", "Si(NH₂)₂(OH)–N(SiH₃)₂ with each etchant"], "structures_ang": {"the separate cluster": ["N 1.987 1.061 -0.650", "Si 0.442 0.920 0.064", "N -0.591 1.899 -0.873", "O 0.625 1.279 1.675", "N -0.298 -0.651 0.162", "Si -0.706 -1.479 -1.315", "Si -0.677 -1.384 1.695", "H 2.804 0.683 -0.176", "H 2.095 1.005 -1.660", "H -1.601 1.843 -0.770", "H -0.300 2.818 -1.198", "H 1.101 2.090 1.905", "H -0.417 -2.929 -1.187", "H 0.102 -0.922 -2.426", "H -2.144 -1.333 -1.663", "H 0.535 -1.674 2.501", "H -1.361 -2.672 1.405", "H -1.596 -0.552 2.509"], "the reactants' complex": ["N -1.351 0.579 0.794", "Si -0.158 -0.631 0.482", "N 1.348 0.229 0.512", "O -0.411 -1.340 -0.971", "N -0.200 -1.989 1.560", "Si -0.009 -1.753 3.275", "Si -0.422 -3.609 0.954", "O -0.381 0.375 -3.054", "O 1.860 1.563 -1.889", "O -1.840 2.179 -1.538", "O 0.403 3.870 -1.541", "H -1.124 1.281 1.500", "H -2.296 0.238 0.977", "H 2.180 -0.353 0.626", "H 1.413 0.999 1.181", "H -1.686 1.651 -0.714", "H 1.177 -2.480 3.794", "H 0.167 -0.302 3.528", "H -1.199 -2.232 4.024", "H 0.661 -4.020 0.028", "H -0.388 -4.508 2.138", "H -1.727 -3.788 0.274", "H -1.001 1.026 -2.641", "H 0.501 0.760 -2.858", "H 2.811 1.536 -2.070", "H 1.726 1.074 -1.026", "H -1.128 2.858 -1.528", "H -0.413 -0.760 -1.782", "H 1.017 3.115 -1.710", "H 0.470 4.431 -2.327"], "saddle 1": ["N -2.390 0.482 -1.865", "Si -0.557 0.271 -1.184", "N -0.079 -0.483 -2.641", "O -0.464 1.822 -0.760", "N -1.034 -0.823 0.104", "Si -1.471 -0.133 1.633", "Si -1.035 -2.523 -0.229", "O 2.558 1.364 2.501", "O 2.071 -1.205 1.687", "O 1.603 2.504 0.282", "O 1.448 0.033 -0.644", "H -2.994 0.884 -1.142", "H -2.435 1.123 -2.665", "H 0.884 -0.732 -2.836", "H -0.682 -0.579 -3.452", "H 0.554 2.247 -0.240", "H -2.653 0.763 1.503", "H -1.821 -1.223 2.576", "H -0.375 0.669 2.228", "H -1.956 -2.863 -1.346", "H -1.491 -3.251 0.982", "H 0.313 -3.028 -0.593", "H -2.831 -0.395 -2.161", "H 1.998 1.642 3.241", "H 2.918 -1.674 1.656", "H 2.282 -0.317 2.076", "H 2.063 3.190 -0.222", "H 2.206 1.857 1.706", "H 1.758 0.931 -0.337", "H 1.611 -0.554 0.142"], "intermediate 1": ["N 2.028 -0.618 -0.990", "Si 0.327 -0.124 0.086", "N 0.202 -1.837 0.383", "O -0.136 0.579 -1.356", "N 1.323 0.968 1.066", "Si 1.800 2.500 0.414", "Si 1.490 0.671 2.765", "O -3.329 -0.980 -0.304", "O -1.612 -2.852 -1.542", "O -2.805 1.307 -1.738", "O -1.174 0.127 0.959", "H 2.761 -1.018 -0.398", "H 2.437 0.200 -1.447", "H 1.023 -2.435 0.325", "H -0.363 -2.114 1.183", "H -1.068 0.886 -1.425", "H 2.641 3.193 1.424", "H 0.643 3.380 0.104", "H 2.588 2.344 -0.837", "H 0.533 1.456 3.593", "H 1.261 -0.767 3.045", "H 2.857 1.035 3.219", "H 1.835 -1.296 -1.733", "H -3.143 0.472 -1.327", "H -1.332 -2.557 -2.422", "H -0.910 -2.511 -0.923", "H -3.022 1.233 -2.680", "H -2.875 -1.685 -0.817", "H -1.385 1.059 1.111", "H -2.598 -0.616 0.259"], "saddle 2": ["N 0.803 -2.374 0.154", "Si 0.120 -0.900 -0.375", "N -0.237 -1.691 -2.145", "O -1.505 -0.542 -0.318", "N 0.403 -0.056 1.434", "Si 2.022 0.646 1.615", "Si -0.224 -0.940 2.834", "O -1.222 0.829 -3.481", "O 1.115 0.243 -1.077", "O -0.445 2.496 -1.366", "O -1.291 1.775 0.977", "H -0.815 2.384 -0.430", "H 1.337 -2.487 1.009", "H 0.605 -2.042 -2.611", "H -0.916 -2.458 -2.131", "H -1.724 0.262 0.213", "H 2.073 1.991 1.005", "H 2.281 0.788 3.074", "H 3.066 -0.239 1.058", "H 0.767 -1.949 3.278", "H -0.463 0.014 3.944", "H -1.495 -1.605 2.476", "H -0.628 -0.944 -2.741", "H -1.021 1.473 -2.764", "H 0.921 -3.176 -0.459", "H 0.695 1.121 -1.237", "H -0.081 3.391 -1.421", "H -1.621 2.270 1.739", "H -2.185 0.857 -3.575", "H -0.335 0.863 1.320"], "the products' complex": ["N 0.151 0.692 -3.080", "Si -0.721 -0.276 -1.578", "N -1.631 -1.411 -0.215", "O -2.097 -0.260 -2.537", "N 0.823 -0.289 1.766", "Si 2.293 -1.083 1.347", "Si 0.052 -0.126 3.296", "O 1.674 2.476 -0.636", "O 0.319 -1.578 -1.767", "O -2.255 1.748 1.145", "O -0.413 0.888 -0.526", "H 0.135 0.190 -3.974", "H -0.324 1.585 -3.237", "H 2.428 1.914 -0.403", "H -1.966 -2.313 -0.567", "H -2.905 -0.659 -2.186", "H 2.976 -0.328 0.265", "H 3.178 -1.147 2.539", "H 2.107 -2.479 0.864", "H -0.137 1.299 3.679", "H -1.291 -0.766 3.329", "H 0.906 -0.786 4.317", "H -2.431 -0.937 0.217", "H -0.976 -1.615 0.546", "H 0.362 0.193 0.967", "H -1.541 1.429 0.511", "H -1.795 2.334 1.763", "H 1.071 -1.478 -2.367", "H 0.879 1.858 -0.601", "H 1.129 0.922 -2.877"], "saddle 3": ["N 0.988 -2.015 -0.132", "Si 0.234 -0.588 -0.694", "N -0.255 -1.561 -2.355", "O -1.395 -0.246 -0.537", "N 0.632 0.349 1.030", "Si 2.252 1.075 1.089", "Si 0.121 -0.496 2.507", "O -3.176 -2.313 -0.262", "O 1.095 0.523 -1.580", "O -0.055 3.005 -1.503", "O -1.185 2.081 0.668", "H -0.521 2.812 -0.631", "H 1.605 -2.057 0.672", "H 0.561 -1.895 -2.876", "H -0.859 -2.372 -2.190", "H -1.588 0.588 -0.027", "H 2.251 2.381 0.400", "H 2.594 1.291 2.520", "H 3.261 0.165 0.507", "H 1.175 -1.449 2.928", "H -0.076 0.507 3.581", "H -1.147 -1.212 2.259", "H -0.770 -0.938 -2.983", "H -2.569 -1.542 -0.361", "H 1.071 -2.857 -0.695", "H 0.739 1.448 -1.605", "H 0.600 3.688 -1.297", "H -1.523 2.514 1.464", "H -3.919 -2.117 -0.851", "H -0.143 1.232 0.953"], "intermediate 2": ["N 0.415 1.633 0.404", "Si 0.380 0.001 0.914", "N 2.235 0.157 1.528", "O -0.192 -0.444 2.417", "N -1.569 -0.138 0.288", "Si -2.767 0.672 1.342", "Si -1.957 -1.856 -0.086", "O 3.463 0.469 -1.133", "O 0.763 -1.270 -0.059", "O 1.307 -0.408 -2.369", "O -1.050 0.753 -2.424", "H -0.296 2.069 -0.172", "H 1.262 2.193 0.424", "H -0.148 0.291 -2.476", "H 2.417 0.907 2.204", "H 0.423 -0.446 3.163", "H -3.920 1.072 0.501", "H -3.211 -0.306 2.357", "H -2.172 1.866 1.972", "H -1.453 -2.747 0.973", "H -3.443 -1.939 -0.084", "H -1.479 -2.211 -1.433", "H 2.574 -0.712 1.949", "H 2.825 0.332 0.693", "H -1.537 0.321 -0.651", "H 0.987 -0.997 -1.043", "H 3.624 1.379 -1.422", "H 1.465 -1.081 -3.045", "H 2.666 0.157 -1.673", "H -1.612 0.284 -3.057"], "saddle 4": ["N 0.426 1.564 0.449", "Si 0.517 -0.059 0.949", "N 2.334 0.095 1.506", "O -0.129 -0.531 2.396", "N -1.757 -0.176 0.220", "Si -2.855 0.645 1.325", "Si -2.081 -1.876 -0.145", "O 3.469 0.392 -1.155", "O 0.737 -1.303 -0.064", "O 1.280 -0.513 -2.339", "O -1.072 0.692 -2.545", "H -0.326 1.963 -0.101", "H 1.252 2.156 0.430", "H -0.166 0.248 -2.519", "H 2.910 0.262 0.653", "H 0.318 -0.241 3.205", "H -4.078 1.089 0.609", "H -3.244 -0.327 2.372", "H -2.210 1.828 1.934", "H -1.562 -2.756 0.922", "H -3.559 -2.072 -0.187", "H -1.543 -2.228 -1.472", "H 2.531 0.849 2.172", "H 2.676 -0.774 1.929", "H -1.649 0.313 -0.688", "H 0.962 -1.024 -1.087", "H 3.613 1.305 -1.441", "H 1.425 -1.225 -2.978", "H 2.669 0.071 -1.681", "H -0.886 1.633 -2.670"], "intermediate 3": ["N 1.454 0.653 1.514", "Si 0.533 0.448 -0.283", "N -0.228 0.374 -2.126", "O 1.692 1.441 -0.970", "N 0.925 -1.271 -0.315", "Si 2.448 -1.780 -0.967", "Si -0.261 -2.369 0.315", "O -1.509 3.481 0.263", "O -0.869 0.889 0.347", "O -1.640 0.587 2.859", "O -3.262 0.299 -0.629", "H 1.386 1.609 1.877", "H 2.447 0.399 1.525", "H -1.032 -0.259 -2.172", "H -0.569 1.294 -2.420", "H 2.371 1.826 -0.400", "H 2.574 -1.425 -2.406", "H 3.581 -1.132 -0.255", "H 2.577 -3.250 -0.830", "H -0.551 -2.099 1.748", "H -1.547 -2.268 -0.424", "H 0.247 -3.756 0.189", "H 0.438 0.065 -2.838", "H -1.279 2.509 0.286", "H 0.994 0.056 2.207", "H -1.330 0.694 1.911", "H -1.544 -0.360 3.035", "H -3.278 -0.666 -0.709", "H -2.422 3.509 -0.057", "H -2.347 0.503 -0.273"]}, "run_times": ["search by a learned potential (OrbMol-v2) plus a model of solvation (30 atoms): 984 s on 32 vCPUs (AMD EPYC).", "convergence of saddles, with the descents to their ends, by B3LYP-D4 in C-PCM water, in PySCF, 15 runs (30 atoms): 350 to 1,175 s each on 8 vCPUs (AMD EPYC, Intel Xeon).", "relaxation of the lowest candidates by B3LYP-D4 in C-PCM water, in PySCF, 7 runs (18 to 30 atoms): 60 to 633 s each on 8 vCPUs (AMD EPYC, Intel Xeon).", "vibrations by B3LYP-D4 in C-PCM water, in PySCF, 9 runs (30 atoms): 541 to 847 s each on 32 vCPUs (AMD EPYC, Intel Xeon).", "search by a learned potential (OrbMol-v2) plus a model of solvation, 3 runs (11 to 18 atoms): 59 to 287 s each on 16 vCPUs (AMD EPYC, Intel Xeon).", "vibrations by B3LYP-D4 in C-PCM water, in PySCF (18 atoms): 368 s on 16 vCPUs (AMD EPYC).", "relaxation of the lowest candidates by B3LYP-D4 in C-PCM water, in PySCF, 4 runs (3 to 12 atoms): 17 to 133 s each on 4 vCPUs (AMD EPYC).", "vibrations by B3LYP-D4 in C-PCM water, in PySCF, 4 runs (3 to 12 atoms): 7 to 235 s each on 4 vCPUs (AMD EPYC, Intel Xeon).", "search by a learned potential (OrbMol-v2) plus a model of solvation, 2 runs (3 to 10 atoms): 10 to 133 s each on 4 vCPUs (AMD EPYC).", "def2-TZVPD single points in PySCF, in four functionals in SMD water, and in ωB97M-V also in C-PCM and a vacuum, 14 runs (3 to 30 atoms): 18 to 1,321 s each on 4 vCPUs (AMD EPYC)."]}